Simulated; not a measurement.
{"material": "amorphous SiO₂/largely crystalline HfO₂ with an oxide layer of 75% Ba and 25% Tb", "family": "dipole layers between amorphous silica and largely crystalline hafnia", "design": {"dopant": "Tb", "codopant": "Ba", "share": 75}, "added_cations_1e14_per_cm2": {"Ba": 5.44, "Tb": 1.81}, "method": "Learned potentials made this structure. NEP89 quenched the two films, and PET-MAD relaxed them, and then, with every mass set to 25 u, melted the middle of the stack at 5000 K, held it at 3200 K for 4.5 ps, cooled it to 1400 K in 9 ps and then to 100 K, and relaxed it. r²SCAN in our DFT code at 500 eV (PAW, Γ point, dipole correction) then relaxed it for up to 12 steps, towards 0.12 eV/Å. Atoms tagged 0 stayed where the potentials put them, and those tagged 2 moved as one body. The undoped stacks' and crystalline oxides' values were calculated beforehand in our DFT code, with the same PAW files. A threshold shift is the vacuum step of a blank, which is the same stack with a layer of HfO₂, less this stack's. The learned potential is poor for open 4f shells, so it melted Y in place of Tb, and only the DFT relaxation tells the two apart. There Tb is trivalent, with its 4f electrons held in the core, so their levels are left out of the gap.", "check_against_measurements": "This method missed its check: for six elements, differences between mean shifts were 0.32 V off, where 0.25 was allowed and predicting no change gives 0.44. That supports a large change's direction, and not its size. The other quantities are unchecked. No measured shift was compared for Ba. No measured shift was compared for Tb.", "limits": "There is no silicon channel, gate metal or fixed charge, and the layer was put at the interface by hand. The potentials have no explicit long-range electrostatics. PET-MAD's energies favour large dipoles more than r²SCAN's do, so it probably exaggerates differences between layers. The slab's free faces can set its gap. The melt's height is fixed by an assumed volume for each oxide, which the added thickness mostly repeats.", "note": "This is one small glass. Its step scatters from glass to glass by 0.6 to 1.2 V, depending on the layer, so only the mean of many is a prediction. A state's shares are as our DFT code divides it among the atoms, and another division would give other shares.", "caution": "Some of these results are doubtful; see the notes after them.", "zero_of_the_shifts": "The blank only adds HfO₂ to HfO₂, which should shift nothing, yet its vacuum step lies 0.26 ± 0.05 V from that of the stack with no layer, for an unknown cause. So the zero of these shifts is unsure by about that much, and those from the blank were mostly more negative than the measured ones.", "threshold_shift_of_all_cells_V": {"mean": -1.059, "standard_error": 0.084, "cells": 127, "mean_from_the_stack_with_no_layer": -0.798}, "r2SCAN": {"vacuum_step_hafnia_less_silica_eV": -1.804, "slab_gap_eV": 3.193, "highest_filled_state_shares": {"O": 0.94, "Si": 0.05, "Hf": 0.0, "Tb": 0.0, "Ba": 0.01}, "lowest_empty_state_shares": {"O": 0.42, "Si": 0.0, "Hf": 0.58, "Tb": 0.0, "Ba": 0.0}, "threshold_shift_V": 0.421, "largest_force_left_eV_per_angstrom": 0.064, "dopants": {"Ba": {"effective_coordination_number": 5.11, "oxygen_bond_angstrom": 2.675, "share_of_its_oxygens_on_Si": 0.54, "share_of_its_oxygens_on_Hf": 0.46}, "Tb": {"effective_coordination_number": 5.18, "oxygen_bond_angstrom": 2.278, "share_of_its_oxygens_on_Si": 0.18, "share_of_its_oxygens_on_Hf": 0.82}}, "Si_O_Si_bridges": 45, "oxygens_on_one_Si": 7, "O_O_bonds": 0}, "structure_from_the_learned_potentials": {"cell_angstrom": [10.5, 10.5, 30.0], "elements": "O O O O O O O O Si O Si O O O Si O Si O O Si O Si O O Si Si Si O O O Si O O O Si O Si O O O Si O O O O O O O O Si Si Si Si O Si O O O O Si O O Si O Si O Si O O O Si Si Hf O O Hf Hf O O O O Hf O O O O O Hf O Hf O O O O Hf O O Hf O Hf O Hf O O O O O O Hf O O O O Hf Hf Hf O Hf O O Hf O O O Hf O Hf O O O Hf Hf O O Hf O Hf O O O Hf O Hf O O O Tb Ba Ba O Ba O Ba O O Ba O Ba Tb O O", "tags": "00101010110110110010100000011110010101010110100010100010111100111010101121212222121221211112112121121212221122221211212211212212212211211112121111111111111111111", "positions_angstrom": [[5.346, 7.885, 5.718], [6.791, 5.822, 6.118], [5.998, 2.043, 15.366], [0.037, 2.566, 6.933], [6.376, 7.929, 10.142], [3.437, 4.273, 8.352], [9.816, 5.712, 13.759], [1.665, 0.792, 5.965], [3.456, 8.715, 11.548], [8.137, 4.635, 12.314], [1.586, 2.216, 6.728], [7.051, 4.942, 9.85], [0.565, 9.251, 10.679], [2.336, 8.826, 7.464], [7.836, 0.861, 9.717], [1.91, 3.377, 10.343], [7.77, 0.373, 6.566], [4.191, 5.452, 6.094], [6.172, 6.155, 12.052], [1.474, 7.513, 7.94], [5.628, 3.696, 11.706], [8.383, 5.905, 6.388], [7.542, 0.557, 8.162], [5.347, 9.317, 7.914], [9.937, 8.491, 6.177], [5.214, 8.133, 9.028], [2.143, 9.734, 6.103], [0.245, 3.932, 12.304], [2.782, 9.878, 12.359], [3.907, 8.556, 9.962], [10.379, 0.168, 11.13], [5.153, 6.782, 8.113], [8.458, 3.424, 8.253], [2.467, 3.02, 12.977], [2.932, 2.97, 9.167], [6.938, 2.128, 10.157], [5.375, 6.476, 6.516], [7.386, 8.471, 12.633], [8.534, 5.994, 8.013], [2.299, 7.497, 11.793], [9.028, 3.075, 6.755], [7.286, 0.552, 13.487], [9.593, 4.923, 10.303], [8.937, 9.77, 6.267], [10.286, 6.839, 11.642], [9.098, 7.178, 5.641], [3.725, 9.862, 5.662], [1.899, 6.135, 7.16], [9.462, 0.86, 9.966], [8.52, 4.809, 9.123], [7.83, 10.046, 12.375], [2.922, 4.879, 6.922], [5.168, 9.394, 6.285], [10.449, 7.977, 7.632], [7.098, 0.878, 15.095], [0.84, 8.941, 5.398], [7.395, 10.245, 10.83], [0.853, 1.341, 11.646], [9.466, 10.176, 12.418], [1.376, 2.884, 11.802], [6.382, 10.398, 5.852], [2.355, 1.893, 8.114], [0.917, 7.65, 10.87], [4.294, 2.387, 9.79], [6.818, 4.773, 11.419], [8.192, 1.866, 6.058], [5.463, 2.208, 10.901], [2.261, 3.598, 6.13], [1.467, 7.092, 9.475], [8.988, 4.465, 5.903], [9.717, 5.243, 12.112], [6.222, 7.748, 11.746], [3.919, 2.358, 24.176], [9.183, 0.405, 20.2], [2.63, 4.111, 24.546], [7.534, 9.472, 20.317], [1.254, 4.11, 23.077], [0.131, 9.36, 22.78], [7.911, 5.853, 22.586], [7.906, 9.355, 22.585], [9.627, 2.72, 18.659], [3.916, 9.358, 24.177], [7.19, 10.25, 18.437], [5.384, 5.859, 22.779], [5.07, 7.608, 24.598], [8.821, 4.11, 20.778], [2.657, 9.358, 22.594], [8.091, 4.128, 18.482], [5.107, 6.516, 14.86], [2.612, 2.108, 20.223], [7.171, 4.517, 16.808], [7.875, 7.606, 24.538], [9.224, 8.208, 20.179], [9.381, 5.724, 18.801], [1.253, 7.611, 23.078], [0.228, 9.921, 18.033], [2.625, 0.608, 24.548], [3.499, 9.0, 20.684], [3.633, 4.353, 15.873], [3.921, 5.858, 24.174], [1.982, 1.617, 18.438], [6.505, 4.109, 23.072], [6.577, 0.599, 20.998], [10.316, 7.61, 24.602], [5.072, 4.108, 24.599], [2.627, 7.611, 24.55], [6.814, 2.499, 18.587], [6.866, 5.354, 19.667], [9.164, 9.358, 24.169], [2.661, 5.862, 22.593], [0.134, 2.36, 22.78], [5.38, 9.36, 22.781], [6.873, 7.562, 20.907], [9.166, 2.359, 24.17], [5.581, 9.299, 17.264], [2.382, 10.408, 17.46], [5.067, 0.609, 24.601], [5.469, 1.198, 19.391], [7.874, 0.611, 24.534], [10.314, 0.609, 24.598], [3.771, 6.462, 16.221], [1.907, 0.077, 15.617], [7.877, 4.111, 24.547], [1.342, 7.917, 21.005], [6.497, 0.61, 23.069], [7.908, 2.367, 22.586], [0.348, 9.481, 20.01], [0.137, 5.861, 22.785], [10.319, 4.107, 24.6], [2.306, 9.191, 19.155], [1.251, 0.61, 23.076], [9.166, 5.857, 24.172], [1.139, 3.552, 20.78], [1.107, 0.708, 20.964], [6.5, 7.61, 23.068], [4.006, 7.101, 20.578], [5.496, 6.814, 19.273], [5.295, 9.077, 19.51], [4.296, 2.872, 19.424], [2.659, 2.356, 22.594], [8.524, 6.226, 20.524], [5.382, 2.36, 22.781], [9.823, 2.45, 20.67], [6.354, 7.494, 17.577], [6.456, 9.949, 15.625], [4.483, 0.589, 17.676], [9.038, 0.791, 17.785], [0.931, 4.204, 15.038], [3.761, 5.359, 13.019], [5.123, 1.045, 11.867], [1.934, 5.838, 19.644], [4.797, 8.218, 12.339], [1.055, 8.67, 14.167], [2.072, 6.562, 15.237], [3.869, 0.566, 20.612], [7.566, 6.378, 15.044], [4.182, 5.778, 18.161], [3.876, 1.037, 13.947], [5.24, 3.4, 16.952], [3.734, 8.572, 16.842], [8.528, 1.175, 15.767]]}, "structure_after_r2SCAN": {"cell_angstrom": [10.5, 10.5, 30.0], "elements": "O O O O O O O O Si O Si O O O Si O Si O O Si O Si O O Si Si Si O O O Si O O O Si O Si O O O Si O O O O O O O O Si Si Si Si O Si O O O O Si O O Si O Si O Si O O O Si Si Hf O O Hf Hf O O O O Hf O O O O O Hf O Hf O O O O Hf O O Hf O Hf O Hf O O O O O O Hf O O O O Hf Hf Hf O Hf O O Hf O O O Hf O Hf O O O Hf Hf O O Hf O Hf O O O Hf O Hf O O O Tb Ba Ba O Ba O Ba O O Ba O Ba Tb O O", "tags": "00101010110110110010100000011110010101010110100010100010111100111010101121212222121221211112112121121212221122221211212211212212212211211112121111111111111111111", "positions_angstrom": [[5.346, 7.885, 5.718], [6.791, 5.822, 6.118], [5.965, 1.396, 15.53], [0.037, 2.566, 6.933], [6.378, 7.892, 10.123], [3.437, 4.273, 8.352], [9.901, 5.626, 13.718], [1.665, 0.792, 5.965], [3.467, 8.694, 11.536], [8.141, 4.624, 12.313], [1.586, 2.216, 6.728], [7.056, 4.913, 9.848], [0.567, 9.179, 10.577], [2.336, 8.826, 7.464], [7.832, 0.811, 9.721], [1.906, 3.384, 10.34], [7.77, 0.373, 6.566], [4.191, 5.452, 6.094], [6.122, 6.09, 12.0], [1.474, 7.513, 7.94], [5.658, 3.631, 11.715], [8.383, 5.905, 6.388], [7.542, 0.557, 8.162], [5.347, 9.317, 7.914], [9.937, 8.491, 6.177], [5.214, 8.133, 9.028], [2.143, 9.734, 6.103], [0.181, 3.795, 12.246], [2.741, 9.839, 12.303], [3.906, 8.534, 9.951], [10.391, 0.08, 11.076], [5.153, 6.782, 8.113], [8.458, 3.424, 8.253], [2.42, 2.906, 12.94], [2.932, 2.97, 9.167], [6.931, 2.069, 10.173], [5.375, 6.476, 6.516], [7.461, 8.315, 12.55], [8.534, 5.994, 8.013], [2.32, 7.453, 11.75], [9.028, 3.075, 6.755], [7.281, 0.307, 13.495], [9.601, 4.905, 10.294], [8.937, 9.77, 6.267], [10.339, 6.777, 11.629], [9.098, 7.178, 5.641], [3.725, 9.862, 5.662], [1.899, 6.135, 7.16], [9.456, 0.799, 9.947], [8.52, 4.809, 9.123], [7.871, 9.896, 12.332], [2.922, 4.879, 6.922], [5.168, 9.394, 6.285], [10.449, 7.977, 7.632], [7.123, 0.347, 15.13], [0.84, 8.941, 5.398], [7.395, 10.177, 10.814], [0.873, 1.25, 11.563], [9.5, 10.07, 12.364], [1.346, 2.787, 11.75], [6.382, 10.398, 5.852], [2.355, 1.893, 8.114], [0.94, 7.604, 10.827], [4.285, 2.389, 9.818], [6.816, 4.726, 11.412], [8.192, 1.866, 6.058], [5.458, 2.15, 10.92], [2.261, 3.598, 6.13], [1.489, 7.021, 9.45], [8.988, 4.465, 5.903], [9.743, 5.177, 12.072], [6.225, 7.676, 11.72], [4.099, 1.426, 24.037], [9.411, -0.515, 20.042], [2.81, 3.179, 24.407], [7.747, 8.606, 20.165], [1.434, 3.178, 22.937], [0.312, 8.428, 22.641], [8.091, 4.921, 22.446], [8.086, 8.423, 22.446], [9.801, 1.807, 18.532], [4.096, 8.426, 24.038], [7.364, 9.545, 18.316], [5.565, 4.927, 22.639], [5.25, 6.676, 24.458], [8.995, 3.192, 20.654], [2.838, 8.426, 22.454], [8.313, 3.278, 18.321], [5.134, 5.689, 14.727], [2.784, 1.194, 20.125], [7.354, 3.788, 16.715], [8.056, 6.675, 24.399], [9.39, 7.325, 19.963], [9.683, 4.798, 18.714], [1.433, 6.679, 22.939], [0.478, 8.893, 17.887], [2.805, -0.324, 24.409], [3.837, 8.18, 20.593], [3.454, 3.668, 16.01], [4.102, 4.926, 24.035], [2.103, 0.66, 18.383], [6.685, 3.178, 22.932], [6.795, -0.281, 20.878], [10.496, 6.679, 24.462], [5.252, 3.177, 24.46], [2.808, 6.679, 24.41], [6.918, 1.824, 18.59], [7.138, 4.56, 19.49], [9.344, 8.426, 24.03], [2.841, 4.93, 22.454], [0.314, 1.429, 22.641], [5.56, 8.428, 22.642], [7.099, 6.687, 20.796], [9.346, 1.427, 24.031], [5.803, 8.568, 17.133], [2.59, 9.492, 17.366], [5.248, -0.322, 24.462], [5.696, 0.409, 19.292], [8.054, -0.321, 24.395], [10.494, -0.323, 24.459], [3.818, 5.709, 16.076], [2.076, -0.656, 15.565], [8.057, 3.18, 24.408], [1.415, 6.894, 20.872], [6.677, -0.322, 22.93], [8.088, 1.435, 22.447], [0.574, 8.52, 19.896], [0.317, 4.929, 22.646], [10.499, 3.176, 24.461], [2.564, 8.318, 19.148], [1.431, -0.322, 22.937], [9.346, 4.925, 24.033], [1.326, 2.645, 20.669], [1.31, -0.231, 20.854], [6.68, 6.678, 22.929], [4.284, 6.265, 20.446], [5.801, 6.048, 19.119], [5.579, 8.242, 19.408], [4.387, 2.07, 19.276], [2.84, 1.424, 22.455], [8.782, 5.335, 20.398], [5.562, 1.428, 22.641], [10.008, 1.552, 20.53], [6.702, 6.816, 17.466], [6.631, 9.305, 15.51], [4.647, -0.278, 17.672], [9.332, -0.124, 17.643], [0.906, 3.834, 14.945], [3.652, 5.229, 12.666], [5.109, 1.005, 11.903], [2.283, 4.895, 19.572], [4.815, 8.19, 12.328], [0.924, 8.11, 14.106], [2.211, 6.018, 14.98], [4.136, -0.252, 20.556], [7.607, 5.746, 15.007], [4.543, 4.994, 17.987], [3.789, 0.888, 13.972], [5.264, 2.851, 17.086], [3.954, 7.758, 16.799], [8.576, 0.602, 15.784]]}, "notes_on_the_results": {"known_limit": "Where our DFT code holds a lanthanide's 4f shell in the core, it uses pslibrary's PAW files with an added f projector. That projector was set by agreement with VASP, so a repeat in VASP isn't wholly independent. "}, "run_times": ["melt and quench of 2 cells with the learned potential PET-MAD, 64 runs (161 atoms): 2,252 to 5,806 s each on 4 vCPUs (AMD EPYC, Intel Xeon).", "r²SCAN relaxation in our DFT code, 127 runs (161 atoms): 147 to 1,047 s each on 16 vCPUs (AMD EPYC, Intel Xeon).", "HSE06 single point in our DFT code, 4 runs (161 atoms): 501 to 868 s each on 16 vCPUs (AMD EPYC, Intel Xeon)."]}